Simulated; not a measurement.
{"formula": "RuPSe", "space_group": "P2_1/c", "property": "point defect", "of": {"defect": "Ru vacancy"}, "method": {"name": "r²SCAN supercell at one k-point, searched from several starting structures in PBEsol, corrected for its size, and set against HSE06's band edges", "program": "VASP 6.6.1, with our DFT code for the band edges and the permittivity, and pydefect 0.10.1 for the correction"}, "notes": ["Charges from +4 to −2 were calculated, in a supercell of 72 atoms whose images lie 11.2 Å apart. There, at one mean-value k-point, away from Γ, VASP relaxed 23 defect structures with PBEsol, and then, with r²SCAN, the best at each charge that the defect held. A relaxation stops, often at its first step in the second functional, once it is predicted to gain under 4 meV more in the first or 8 meV in the second, and that gain is counted. One that runs out of steps may have up to 50 meV left. The size correction (after Kumagai and Oba) uses a static permittivity of 26 to 27 by axis.", "Two or more of the vacancy's holes can bond the anions around it in many ways, and the search began from few of those. In our tests on cations' vacancies a wider one lowered some states by over 1 eV, and changed the stable charges of 25 of 38, mostly by adding a positive one low in the gap. So at the charges that hold that many holes the energy may be too high, and a stable charge or a level may be missing or wrong."], "caution": "Some of these results are doubtful; see the notes after them.", "values": {"host_band_gap_eV": 0.82, "stable_charges": [1, 0, -1, -2], "further_charges_may_be_stable": true, "transition_levels": [{"charges": "+1/0", "above_valence_band_eV": 0.4, "below_conduction_band_eV": 0.41}, {"charges": "0/-1", "above_valence_band_eV": 0.62, "below_conduction_band_eV": 0.2}, {"charges": "-1/-2", "above_valence_band_eV": 0.72, "below_conduction_band_eV": 0.1}], "formation_energy_with_fermi_level_at_valence_band_top_eV": {"+4": 2.49, "+3": 2.37, "+1": 2.11, "0": 2.51, "-1": 3.13, "-2": 3.85}, "formation_energy_with_fermi_level_in_mid_gap_eV": 2.51, "growth_for_these_energies": {"favours_the_defect": "most", "chemical_potentials_from_elements_at_0_K_eV": {"Ru": -1.36}, "in_equilibrium_with": ["the phases into which the crystal would decompose, in its place", "solid RuP₂ from the Materials Project", "solid RuP₃ from the Materials Project"]}, "opposite_growth": {"chemical_potentials_from_elements_at_0_K_eV": {"Ru": -0.46}, "in_equilibrium_with": ["the phases into which the crystal would decompose, in its place", "solid RuP₂ from the Materials Project", "solid RuP from the Materials Project"], "adds_to_formation_energy_eV": 0.91}, "unpaired_electrons": {"+1": 1, "0": 2, "-1": 1, "-2": 0}, "capture_of_a_carrier": {"charge_before": 1, "captures": "electron", "zero_phonon_line_eV": 0.41, "relaxation_energy_eV": 0.11, "mean_phonon_energy_meV": 29, "huang_rhys_factor": 3.7, "classical_barrier_to_nonradiative_capture_eV": 0.22, "emission_peak_if_radiative_eV": 0.31, "emission_width_at_300_K_eV": 0.18}}, "structure": {"cell": {"a": 5.937, "b": 5.948, "c": 6.016, "beta": 112.01}, "sites": [["Ru", "4e", 0.2355, 0.0098, 0.2102], ["P", "4e", 0.3553, 0.1282, 0.6203], ["Se", "4e", 0.1657, 0.6234, 0.308]], "relaxed_in": "r²SCAN", "starting_structure": "a calculated one from the Materials Project"}, "ground_state": {"method": "r²SCAN", "program": "our DFT code", "energy_above_hull_meV_per_atom": 157, "magnetic_order": "none"}, "notes_on_the_results": {"notes": ["Aligned by the mean electrostatic potential, HSE06's valence-band top lies 0.39 eV below r²SCAN's, and its conduction-band bottom 0.09 eV above r²SCAN's, whose gap is 0.34 eV with the supercell's settings. Unless it is said below, a deep level stays put while those edges move, so its depth changes by that edge's shift.", "At a charge of 0, with two unpaired electrons and 33% of the atoms' spin on one Ru, one P and one Se, its 3 nearest P (at first 2.40 Å away) move about 0.2 Å outwards, and its 3 nearest Se (at first 2.44 Å away) move about 0.1 Å inwards. At a charge of −1, with one unpaired electron and 39% of the atoms' spin on two Ru, one P and one Se, its 3 nearest P (at first 2.40 Å away) move about 0.15 Å outwards, and its 3 nearest Se (at first 2.44 Å away) move about 0.1 Å inwards. At a charge of +1, with one unpaired electron and 40% of the atoms' spin on two P and one Ru, its 3 nearest P (at first 2.40 Å away) move about 0.2 Å outwards, and its 3 nearest Se (at first 2.44 Å away) move about 0.05 Å inwards. At a charge of −2, its 3 nearest P (at first 2.40 Å away) move about 0.1 Å outwards, and its 3 nearest Se (at first 2.44 Å away) move about 0.15 Å inwards.", "These energies put the crystal 69 meV per atom above its competing phases of other formulas, so it is taken as level with them, which narrows the chemical potentials' range or fixes them.", "At a charge of +1 the defect can capture an electron from the conduction-band bottom, which frees 0.41 eV. The atoms then move, by 1.2 amu^½ Å in mass-weighted distance, and give 0.11 eV to phonons, so the emission peaks at 0.31 eV. Of that relaxation, 0.02 eV is the correction for the cell's size, mostly for the ions' polarisation beyond it. The motion and its forces are only those within the cell. By the forces that set off that motion, the phonons' mean energy is 29 meV, and so the Huang–Rhys factor is 3.7. That makes the band 0.13 eV wide at half its height in the cold, and 0.18 eV at 300 K. The two states' parabolas cross 0.22 eV up, which is the classical barrier to capture without light. Any error in HSE06's gap passes into these energies. Stiff modes rule the phonons' mean energy, so the Huang–Rhys factor is a lower bound. In our tests in GaN, this method's emission peaks were 0.15 to 0.9 eV too low.", "That near the conduction-band bottom, and at so high a charge, (−1/−2) may not lie in the gap at all, given the error of the correction for the cell's size.", "These numbers aren't settled, and are only for information. With the Fermi level at the valence-band top, the formation energy came out at 2.94 eV at a charge of +2.", "No growth is in equilibrium with so unstable a crystal. Its own atoms' chemical potentials are on average 0.07 eV higher than those that are used, and one element's may be many times that, which would shift the formation energies, but not the levels.", "At a charge of +4 and +3, where it isn't stable, the last carriers may be the band's own, which only so small a cell holds near the defect. The depth of the level (−1/−2) is nearly all the valence-band top's move to HSE06's and the size correction, so it may in truth be shallow. The charges 0 and −1 are stable by 0.11 eV at most, which is within this method's error, so they may not all be stable. Each charge's spin was chosen at a k-point that splits degenerate levels, and in PBEsol unless another came close there, so a higher one may be the true one.", "The remaining notes are on the crystal's structure and ground state.", "The crystal lies 157 meV per atom above another structure of this formula, one from our own calculations in space group P2_1/c too but with its atoms arranged differently.", "In r²SCAN, a gap as narrow as this crystal's is often half the real one, or less."], "on_the_method": {"known_error": "This sort of defect wasn't checked systematically, but donors' levels deeper than 0.1 eV were 0.4 eV from measured ones on average, and anion vacancies' 0.6 eV; formation energies were 0.5 eV off for Schottky and Frenkel pairs, nearly all in halides, and a like calculation of neutral oxygen vacancies was 0.8 eV off."}}, "run_times": {"this_property": ["Our DFT code, r²SCAN single point (12 atoms, 48 k-points): 6 s on 4 vCPUs (Intel Xeon 6975P-C).", "Our DFT code, HSE06 single point with band energies (12 atoms, 80 k-points, bands at 3 k-points): 2.1 min on 16 vCPUs (AMD EPYC).", "Our DFT code, HSE06 single point (12 atoms, 80 k-points): 64 s on 16 vCPUs (AMD EPYC).", "Our DFT code, r²SCAN single point with band energies (12 atoms, 96 k-points, bands at 4 k-points): 13 s on 4 vCPUs (AMD EPYC).", "Our DFT code, r²SCAN DFPT Γ-point phonons, permittivity and Born charges with their ground state (12 atoms, 120 k-points, further k-points of its own for the field's response): 1.9 min on 16 vCPUs (AMD EPYC).", "pydefect, finite-size charge corrections, 27 runs: 2 to 3 s each on 4 vCPUs, summing to 65 s.", "Its runs, timed or not, include those on the perfect crystal, and any on an element, but not those behind its hull of competing phases."]}}